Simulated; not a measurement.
{"formula": "C8H8Cl2CoN2S2", "space_group": "C2/c", "property": "relaxed structure and formation energy", "method": {"name": "r²SCAN+rVV10", "program": "dft", "known_error": "On molecular and organic crystals with hydrogen in our tests, none with a Hubbard U, it put 14 formation energies 0.1 eV per atom below their measured enthalpies, and made volumes 5% too small, on average. Its competing phases and elements may have used one too. Put on one zero, their energies agreed within 0.13 meV per atom in nine of ten, but about one magnetic run in fifty ended in another state."}, "notes": ["The hull is built from a list of measured and predicted phases of these elements, in the same method. Most of those were relaxed by a learned potential and then loosely by DFT, which in a few left the potential's cell as it was.", "In our tests the cohesive energies of 22 transition metals missed by 0.4 eV per atom on average, and a compound carries its elements' errors in proportion.", "The formation energy leaves out zero-point energy, which matters with so much hydrogen, and in our tests those of compounds rich in N–H bonds lay 0.06 to 0.19 eV per atom below their measured enthalpies.", "An organic compound can lie far above the hull and still keep, since its bonds change only over high barriers.", "The groups are judged by their atoms' distances, and leave out bonds to metals.", "A label such as H1 counts that element's sites, in the structure's order.", "Our list of phases has no other structure of this formula, so none was compared.", "Without a U, the gap in r²SCAN+rVV10 of a compound with moments on an open d shell can be several times too narrow.", "r²SCAN+rVV10 can choose the wrong magnetic order, or give one to a crystal that really has none."], "caution": "Some of these results are doubtful; see the notes after them.", "values": {"formation_energy_eV_per_atom": -0.206, "energy_above_hull_meV_per_atom": 228, "cohesive_energy_eV_per_atom": 4.72, "band_gap_eV": 1.48, "gap_is_direct": true, "least_direct_gap_eV": 1.48, "density_g_per_cm3": 1.92, "volume_Å3_per_atom": 12.28, "magnetic_order": "ferromagnetic", "kind_of_order_is_decided_in_this_method": false, "net_moment_μB_per_formula_unit": 3.0, "covalent_groups_of_non_metals_per_formula_unit": {"C8H8N2S2": 1}, "dimensions_of_bonding": 1, "is_polar": false, "nearest_neighbours_Å": {"N–H": 1.02, "H–C": 1.08, "N–C": 1.32, "C–C": 1.39, "C–S": 1.7, "Co–Cl": 2.24}, "neighbours": {"N": "2 H at 1.02 Å (117° apart) and 1 C at 1.32 Å", "H1, H2 and H4": "1 C at 1.08 Å", "H3 and H5": "1 N at 1.02 Å, facing 1 Cl at 2.29 to 2.42 Å (N–H···Cl 161 to 163°)", "Co": "2 Cl at 2.24 Å and 2 S at 2.26 Å [CoCl₂S₂ tetrahedron, angles 97 to 115°]", "C1, C2 and C3": "1 H at 1.08 Å and 2 C at 1.39 to 1.40 Å (C–C–C 120°)", "C4": "3 C (2 at 1.40 and 1 at 1.47 Å)", "C5": "1 N at 1.32 Å, 1 C at 1.47 Å (N–C–C 119°) and 1 S at 1.70 Å", "S": "1 C at 1.70 Å and 1 Co at 2.26 Å (C–S–Co 110°)", "Cl": "1 Co at 2.24 Å"}, "lowest_mixture_of_other_formulas": [{"formula": "NH4Cl", "space_group": "P-43m", "share_of_atoms": 0.522, "formation_energy_eV_per_atom": -0.706, "structure_is_from": "the Materials Project"}, {"formula": "C", "share_of_atoms": 0.348}, {"formula": "CoS2", "space_group": "Pa-3", "share_of_atoms": 0.13, "formation_energy_eV_per_atom": -0.504, "structure_is_from": "the Materials Project"}], "energy_above_that_mixture_meV_per_atom": 228}, "measured": ["Measured at an unlisted temperature: a = 10.513 Å, b = 15.638 Å, c = 7.496 Å and β = 104.45° (Lytvynenko et al., New Journal of Chemistry, 2011; COD 7052723). The relaxed volume is 5.3% smaller. In the measured cell, the relaxed fractional coordinates put every atom but H within 0.10 Å of its measured place, and every H within 0.25 Å. A measured place of H is often rough, above all where it was found with X-rays, which hardly see H and put it too near the atom that it is bonded to.", "Measured: volume 12.97 Å³/atom (293 K, diffraction)."], "structure": {"cell": {"a": 10.34, "b": 15.389, "c": 7.285, "beta": 102.85}, "sites": [["N", "8f", 0.2458, 0.1592, 0.1316], ["H", "4e", 0, 0.3266, 0.25], ["H", "4e", 0, 0.6482, 0.25], ["H", "8f", 0.1572, 0.1892, 0.0828], ["H", "8f", 0.2004, 0.4063, 0.41], ["H", "8f", 0.1906, 0.3122, 0.7577], ["Co", "4e", 0, 0.8744, 0.25], ["C", "4e", 0, 0.3969, 0.25], ["C", "4e", 0, 0.5778, 0.25], ["C", "8f", 0.1123, 0.4417, 0.3409], ["C", "8f", 0.1142, 0.4674, 0.838], ["C", "8f", 0.2369, 0.4206, 0.9246], ["S", "8f", 0.1487, 0.0284, 0.907], ["Cl", "8f", 0.0762, 0.2123, 0.5499]], "relaxed_in": "r²SCAN+rVV10", "before_relaxation": {"source": "a measured one from the Crystallography Open Database", "space_group": "C2/c", "cell": {"a": 10.513, "b": 15.638, "c": 7.496, "beta": 104.45}, "sites": [["N", "8f", 0.2442, 0.155, 0.1396], ["H", "4e", 0, 0.3394, 0.25], ["H", "4e", 0, 0.636, 0.25], ["H", "8f", 0.172, 0.186, 0.105], ["H", "8f", 0.1877, 0.4134, 0.3983], ["H", "8f", 0.212, 0.317, 0.754], ["Co", "4e", 0, 0.8715, 0.25], ["C", "4e", 0, 0.3988, 0.25], ["C", "4e", 0, 0.5765, 0.25], ["C", "8f", 0.1129, 0.4433, 0.3378], ["C", "8f", 0.1142, 0.4676, 0.8354], ["C", "8f", 0.2379, 0.4217, 0.9205], ["S", "8f", 0.1501, 0.0296, 0.9082], ["Cl", "8f", 0.0722, 0.2135, 0.5524]]}}, "notes_on_the_results": {"notes": ["DFT reaches this structure both by itself and after a learned potential has taken the relaxation's first steps. No distortion of lower symmetry was looked for, except any that an order of spins or orbitals brings, so the crystal may be unstable against one.", "Another state ties with parallel spins, which are shown by convention.", "Its volume ends 5% smaller than in the measured structure from which it began. The calculation leaves out thermal and zero-point expansion.", "The strongest bonds, judged by their lengths, form chains, and the shortest contact between those is H–Cl at 2.29 Å. Between atoms other than H it is N–Cl at 3.28 Å.", "The formation energy is relative to N₂ molecules, H₂ molecules, ferromagnetic fcc Co (lower in r²SCAN+rVV10 than its usual form), graphite, orthorhombic S₈ and Cl₂ molecules.", "The magnetic order is undecided, since the lowest states are too close to rank with confidence.", "The gap depends on the order: in r²SCAN+rVV10 and on the same k-points, another state, with opposed spins and no net moment, has a gap that is 0.05 eV wider.", "The band gap is direct, at a point near k = (0.07, 0, −0.29). Both edges of the gap belong to the minority spin. The conduction bands are as low at the zone-boundary point k = (0, 1, 0), to within 0.01 eV. Here k is in the reciprocal axes of the conventional cell."]}, "run_times": {"relaxation_and_ground_state": ["The learned potential PET-OMat, first guess at the structure, which DFT may not use (46 atoms): 25 s on 4 vCPUs (AMD EPYC).", "r²SCAN+rVV10 single point, 14 runs: from 7 s (46 atoms, 12 k-points, light settings) to 17 s (92 atoms, 8 k-points, spin-polarised, light settings) on 16 vCPUs (AMD EPYC), summing to 3.0 min.", "r²SCAN+rVV10 relaxation, 5 runs (spin-polarised): from 19 s (46 atoms, 24 k-points, 2 steps) to 96 s (92 atoms, 40 k-points, 2 steps) on 16 vCPUs (AMD EPYC), summing to 3.6 min.", "r²SCAN+rVV10 single point with band energies, 3 runs (46 atoms, 80 k-points, spin-polarised): from 38 s (bands at 19 k-points) to 49 s (bands at 52 k-points) on 16 vCPUs (AMD EPYC), summing to 2.2 min.", "Together these used 2.4 vCPU-hours."]}}